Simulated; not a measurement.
{"material": "amorphous SiO₂/largely crystalline HfO₂ with an oxide layer of 50% Mg and 50% Rb", "family": "dipole layers between amorphous silica and largely crystalline hafnia", "design": {"dopant": "Rb", "codopant": "Mg", "share": 50}, "added_cations_1e14_per_cm2": {"Mg": 3.63, "Rb": 3.63}, "method": "Learned potentials made this structure. NEP89 quenched the two films, and PET-MAD relaxed them, and then, with every mass set to 25 u, melted the middle of the stack at 5000 K, held it at 3200 K for 4.5 ps, cooled it to 1400 K in 9 ps and then to 100 K, and relaxed it. r²SCAN at 500 eV (PAW, Γ point, dipole correction) then relaxed it for up to 12 steps, towards 0.12 eV/Å. Atoms tagged 0 stayed where the potentials put them, and those tagged 2 moved as one body. The undoped stacks' and crystalline oxides' values were calculated beforehand in the DFT code, with the same PAW files. A threshold shift is the vacuum step of a blank, which is the same stack with a layer of HfO₂, less this stack's.", "check_against_measurements": "This method missed its check: for six elements, differences between mean shifts were 0.32 V off, where 0.25 was allowed and predicting no change gives 0.44. That supports a large change's direction, and not its size. The other quantities are unchecked. No measured shift was compared for Rb.", "limits": "There is no silicon channel, gate metal or fixed charge, and the layer was put at the interface by hand. The potentials have no explicit long-range electrostatics. PET-MAD's energies favour large dipoles more than r²SCAN's do, so it probably exaggerates differences between layers. The slab's free faces can set its gap. The melt's height is fixed by an assumed volume for each oxide, which the added thickness mostly repeats.", "note": "This is one small glass. Its step scatters from glass to glass by 0.6 to 1.2 V, depending on the layer, so only the mean of many is a prediction. A state's shares are as the DFT code divides it among the atoms, and another division would give other shares.", "zero_of_the_shifts": "The blank only adds HfO₂ to HfO₂, which should shift nothing, yet its vacuum step lies 0.26 ± 0.05 V from that of the stack with no layer, for an unknown cause. So the zero of these shifts is unsure by about that much, and those from the blank were mostly more negative than the measured ones.", "threshold_shift_of_all_cells_V": {"mean": -1.329, "standard_error": 0.092, "cells": 126, "mean_from_the_stack_with_no_layer": -1.071}, "r2SCAN": {"vacuum_step_hafnia_less_silica_eV": -0.489, "slab_gap_eV": 3.973, "highest_filled_state_shares": {"O": 0.94, "Si": 0.01, "Hf": 0.04, "Mg": 0.01, "Rb": 0.0}, "lowest_empty_state_shares": {"O": 0.57, "Si": 0.12, "Hf": 0.09, "Mg": 0.05, "Rb": 0.17}, "threshold_shift_V": -1.128, "largest_force_left_eV_per_angstrom": 0.05, "dopants": {"Mg": {"effective_coordination_number": 4.37, "oxygen_bond_angstrom": 2.052, "share_of_its_oxygens_on_Si": 0.31, "share_of_its_oxygens_on_Hf": 0.69}, "Rb": {"effective_coordination_number": 4.64, "oxygen_bond_angstrom": 2.856, "share_of_its_oxygens_on_Si": 0.72, "share_of_its_oxygens_on_Hf": 0.33}}, "Si_O_Si_bridges": 45, "oxygens_on_one_Si": 6, "O_O_bonds": 0}, "structure_from_the_learned_potentials": {"cell_angstrom": [10.5, 10.5, 28.0], "elements": "O O O O Si O Si O O O O O Si O O Si Si Si O Si Si O O O Si O Si O O Si O O O Si O O O O O Si Si O O Si O O O O O Si Si O O O O O O Si Si O Si O O O Si Si O O Si O O Si O O Hf Hf O O O O O O O O O Hf Hf O Hf O Hf Hf Hf Hf O O Hf O Hf O O O O O O O O Hf Hf O Hf Hf Hf O O O Hf O O O O O O Hf O Hf O O O O O O Hf Hf O O O Hf O O O O Hf Hf Mg Rb Mg Rb O Rb O Mg O Mg O O O Rb", "tags": "10110000110111101011100100001110110111110001000101110100000011100101001011211212112221121211122221221211121222221122222121121111121221211112221211111111111111", "positions_angstrom": [[3.842, 7.83, 10.191], [8.443, 6.073, 7.558], [6.027, 5.266, 12.24], [7.154, 0.99, 11.101], [9.724, 2.888, 8.039], [2.887, 0.908, 7.743], [4.263, 3.494, 6.711], [10.034, 6.24, 5.548], [0.783, 9.647, 9.784], [0.138, 3.301, 13.67], [4.219, 4.968, 6.044], [10.071, 6.563, 10.019], [3.574, 1.735, 8.958], [5.352, 5.617, 9.684], [1.332, 6.382, 11.9], [7.697, 0.242, 5.569], [0.124, 2.732, 12.109], [8.454, 5.959, 5.924], [0.683, 1.149, 11.863], [2.075, 4.976, 11.533], [6.45, 4.992, 10.712], [3.634, 6.554, 7.906], [2.22, 6.694, 5.742], [9.028, 2.64, 11.786], [1.938, 1.7, 6.657], [7.77, 4.581, 5.334], [6.352, 8.117, 5.828], [4.83, 7.526, 5.684], [7.856, 5.562, 10.101], [5.9, 0.172, 10.442], [9.596, 5.551, 12.719], [3.028, 2.708, 5.955], [8.916, 8.826, 8.752], [9.086, 5.676, 9.047], [8.655, 2.882, 6.851], [8.942, 2.067, 9.268], [4.142, 7.694, 12.822], [3.005, 4.47, 12.749], [2.485, 1.408, 10.15], [7.982, 2.319, 10.576], [7.491, 9.409, 8.212], [9.236, 10.458, 5.125], [0.541, 7.594, 7.642], [1.578, 0.177, 10.791], [6.641, 9.567, 5.096], [3.904, 3.24, 8.303], [10.012, 4.357, 8.674], [6.575, 9.616, 9.486], [6.643, 8.289, 7.411], [3.919, 6.346, 9.488], [10.244, 6.753, 11.689], [2.552, 9.703, 11.67], [7.672, 0.173, 7.203], [1.031, 5.54, 14.786], [0.144, 10.117, 7.41], [0.609, 8.67, 5.241], [5.844, 3.1, 6.54], [0.024, 8.908, 8.49], [0.727, 7.261, 6.042], [7.322, 1.73, 5.016], [10.187, 4.918, 14.127], [0.99, 3.757, 11.22], [2.85, 5.313, 10.147], [1.306, 0.767, 5.485], [0.179, 10.134, 5.78], [3.867, 8.657, 11.608], [0.671, 2.4, 7.458], [9.685, 8.118, 12.204], [3.73, 6.478, 6.308], [7.495, 7.1, 5.282], [5.076, 9.849, 11.564], [7.357, 3.101, 5.923], [5.151, 0.157, 17.194], [5.148, 3.569, 17.258], [7.511, 7.143, 22.556], [1.333, 3.727, 18.867], [10.36, 9.026, 19.2], [8.659, 1.893, 22.983], [10.17, 7.06, 17.33], [8.985, 3.644, 21.17], [7.618, 8.638, 18.335], [10.399, 1.881, 19.414], [3.409, 5.39, 22.981], [1.011, 3.64, 20.978], [0.972, 8.892, 22.936], [1.364, 0.187, 18.956], [9.123, 1.901, 17.847], [8.66, 8.891, 22.984], [6.432, 3.564, 18.8], [6.26, 3.645, 20.971], [3.697, 8.851, 17.319], [3.735, 1.955, 17.38], [1.212, 7.054, 18.824], [7.511, 3.643, 22.557], [3.415, 8.897, 22.98], [6.218, 8.894, 22.925], [4.851, 8.895, 21.45], [7.909, 3.454, 17.296], [10.102, 8.894, 21.461], [3.414, 1.894, 22.979], [10.463, 9.056, 15.598], [3.73, 3.643, 21.162], [8.102, 0.264, 17.162], [2.372, 8.775, 18.941], [2.706, 0.174, 17.46], [3.735, 7.144, 21.17], [4.058, 5.235, 15.302], [4.85, 1.895, 21.45], [7.514, 0.142, 22.557], [0.97, 1.895, 22.938], [10.102, 1.894, 21.462], [2.264, 3.642, 22.56], [6.456, 0.08, 18.682], [7.623, 1.805, 19.18], [8.983, 7.146, 21.165], [6.214, 5.394, 22.928], [2.264, 7.143, 22.561], [6.261, 7.142, 20.969], [1.013, 7.146, 20.976], [5.151, 5.342, 19.238], [3.734, 0.146, 21.163], [2.428, 5.434, 19.11], [2.777, 8.957, 15.579], [2.269, 0.143, 22.562], [5.129, 1.886, 19.233], [6.332, 7.181, 18.855], [6.767, 3.379, 10.463], [10.438, 3.531, 17.367], [2.588, 3.816, 17.173], [0.966, 5.398, 22.929], [2.448, 6.95, 17.141], [8.656, 5.396, 22.98], [4.848, 5.393, 21.452], [3.899, 5.413, 17.36], [6.218, 1.896, 22.924], [5.182, 8.946, 19.317], [10.339, 5.334, 19.266], [9.231, 5.174, 17.37], [5.086, 7.216, 17.271], [8.987, 0.143, 21.171], [1.013, 0.142, 20.981], [6.262, 0.142, 20.971], [9.454, 9.158, 17.349], [10.098, 5.396, 21.456], [1.319, 7.495, 15.534], [3.807, 1.63, 12.914], [1.656, 0.079, 15.785], [7.411, 7.246, 13.552], [2.842, 1.893, 15.469], [6.582, 3.626, 14.888], [7.603, 5.635, 18.447], [4.298, 5.83, 13.373], [9.016, 5.044, 15.26], [2.438, 3.995, 15.077], [4.96, 1.176, 9.583], [0.15, 0.446, 17.317], [2.427, 2.011, 19.017], [9.158, 10.334, 13.419]]}, "structure_after_r2SCAN": {"cell_angstrom": [10.5, 10.5, 28.0], "elements": "O O O O Si O Si O O O O O Si O O Si Si Si O Si Si O O O Si O Si O O Si O O O Si O O O O O Si Si O O Si O O O O O Si Si O O O O O O Si Si O Si O O O Si Si O O Si O O Si O O Hf Hf O O O O O O O O O Hf Hf O Hf O Hf Hf Hf Hf O O Hf O Hf O O O O O O O O Hf Hf O Hf Hf Hf O O O Hf O O O O O O Hf O Hf O O O O O O Hf Hf O O O Hf O O O O Hf Hf Mg Rb Mg Rb O Rb O Mg O Mg O O O Rb", "tags": "10110000110111101011100100001110110111110001000101110100000011100101001011211212112221121211122221221211121222221122222121121111121221211112221211111111111111", "positions_angstrom": [[3.879, 7.907, 10.106], [8.443, 6.073, 7.558], [6.108, 5.216, 12.102], [7.128, 1.079, 11.077], [9.724, 2.888, 8.039], [2.887, 0.908, 7.743], [4.263, 3.494, 6.711], [10.034, 6.24, 5.548], [0.808, 9.656, 9.757], [0.192, 3.346, 13.51], [4.219, 4.968, 6.044], [10.17, 6.653, 9.861], [3.593, 1.733, 8.937], [5.471, 5.74, 9.578], [1.442, 6.442, 11.703], [7.697, 0.242, 5.569], [0.161, 2.766, 11.968], [8.454, 5.959, 5.924], [0.67, 1.175, 11.764], [2.12, 4.99, 11.389], [6.54, 5.036, 10.576], [3.634, 6.554, 7.906], [2.22, 6.694, 5.742], [9.044, 2.71, 11.686], [1.938, 1.7, 6.657], [7.77, 4.581, 5.334], [6.352, 8.117, 5.828], [4.83, 7.526, 5.684], [7.963, 5.653, 10.106], [5.917, 0.201, 10.407], [9.721, 5.56, 12.433], [3.028, 2.708, 5.955], [8.916, 8.829, 8.731], [9.146, 5.716, 9.007], [8.655, 2.882, 6.851], [8.983, 2.007, 9.229], [4.226, 7.674, 12.688], [3.048, 4.46, 12.586], [2.545, 1.398, 10.15], [8.003, 2.35, 10.491], [7.491, 9.409, 8.212], [9.236, 10.458, 5.125], [0.541, 7.594, 7.642], [1.601, 0.176, 10.769], [6.641, 9.567, 5.096], [3.904, 3.24, 8.303], [10.012, 4.357, 8.674], [6.626, 9.619, 9.514], [6.643, 8.289, 7.411], [4.0, 6.41, 9.456], [10.35, 6.821, 11.521], [2.562, 9.704, 11.653], [7.672, 0.173, 7.203], [1.185, 5.597, 14.453], [0.144, 10.117, 7.41], [0.609, 8.67, 5.241], [5.844, 3.1, 6.54], [0.024, 8.908, 8.49], [0.727, 7.261, 6.042], [7.322, 1.73, 5.016], [10.321, 4.992, 13.857], [1.035, 3.774, 11.058], [2.995, 5.303, 10.072], [1.306, 0.767, 5.485], [0.179, 10.134, 5.78], [3.896, 8.699, 11.551], [0.671, 2.4, 7.458], [9.778, 8.171, 12.048], [3.73, 6.478, 6.308], [7.495, 7.1, 5.282], [5.08, 9.906, 11.521], [7.357, 3.101, 5.923], [5.473, 0.203, 16.59], [5.446, 3.604, 16.747], [7.821, 7.194, 22.007], [1.61, 3.756, 18.338], [10.657, 9.092, 18.669], [8.969, 1.944, 22.434], [10.455, 7.119, 16.85], [9.295, 3.696, 20.622], [7.9, 8.649, 17.701], [10.7, 1.935, 18.858], [3.719, 5.441, 22.432], [1.321, 3.692, 20.429], [1.282, 8.944, 22.387], [1.67, 0.233, 18.417], [9.419, 1.95, 17.303], [8.97, 8.942, 22.435], [6.734, 3.611, 18.268], [6.57, 3.696, 20.422], [3.978, 8.886, 16.765], [4.026, 2.007, 16.884], [1.511, 7.114, 18.296], [7.821, 3.694, 22.008], [3.725, 8.948, 22.431], [6.528, 8.946, 22.376], [5.161, 8.946, 20.901], [8.201, 3.514, 16.8], [10.412, 8.945, 20.912], [3.724, 1.945, 22.43], [10.684, 9.073, 15.074], [4.04, 3.694, 20.614], [8.396, 0.322, 16.586], [2.668, 8.822, 18.402], [3.036, 0.218, 16.951], [4.045, 7.195, 20.622], [4.295, 5.218, 14.907], [5.16, 1.946, 20.901], [7.824, 0.193, 22.008], [1.28, 1.946, 22.389], [10.412, 1.945, 20.914], [2.574, 3.693, 22.011], [6.74, 0.138, 18.1], [7.923, 1.837, 18.629], [9.293, 7.198, 20.616], [6.524, 5.445, 22.379], [2.574, 7.194, 22.012], [6.571, 7.193, 20.42], [1.323, 7.197, 20.428], [5.428, 5.402, 18.702], [4.044, 0.197, 20.614], [2.705, 5.482, 18.588], [3.02, 9.028, 15.057], [2.579, 0.194, 22.013], [5.43, 1.895, 18.673], [6.61, 7.243, 18.314], [6.841, 3.438, 10.23], [10.717, 3.6, 16.826], [2.877, 3.842, 16.701], [1.276, 5.449, 22.38], [2.744, 7.013, 16.618], [8.966, 5.447, 22.431], [5.158, 5.444, 20.903], [4.169, 5.462, 16.911], [6.528, 1.947, 22.375], [5.486, 9.007, 18.751], [10.639, 5.375, 18.752], [9.498, 5.249, 16.959], [5.382, 7.253, 16.718], [9.297, 0.194, 20.622], [1.323, 0.193, 20.432], [6.572, 0.194, 20.422], [9.745, 9.2, 16.824], [10.408, 5.448, 20.907], [1.568, 7.569, 15.032], [4.171, 1.893, 12.602], [1.95, 0.17, 15.267], [7.503, 7.259, 13.466], [3.079, 1.947, 14.983], [6.883, 3.596, 14.404], [7.873, 5.659, 18.026], [4.443, 5.811, 13.094], [9.12, 5.225, 14.909], [2.628, 4.033, 14.676], [5.006, 1.176, 9.492], [0.461, 0.496, 16.766], [2.726, 2.052, 18.506], [9.089, 10.367, 13.234]]}, "run_times": ["melt and quench of 2 cells with the learned potential PET-MAD, 64 runs (158 atoms): 4,064 to 5,571 s each on 4 vCPUs (AMD EPYC).", "r²SCAN relaxation, 126 runs (158 atoms): 115 to 1,168 s each on 16 vCPUs (AMD EPYC, Intel Xeon).", "HSE06 single point, 4 runs (158 atoms): 514 to 966 s each on 16 vCPUs (AMD EPYC, Intel Xeon)."]}